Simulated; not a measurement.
{"layers_of": "SiCl", "formula": "SiCl", "series": "Only the coverage changes.", "face": "Rh(211)", "about": "Part of a network of reactions for the thermal atomic layer deposition of Rh on itself. The slab was cut from the crystal at rev-vdW-DF2's lattice (a = 3.811 Å), and is 8.4 Å thick, with its lowest 50% of atoms held. It has (111) terraces three atoms wide, between (100) steps. In rev-vdW-DF2's tests of this slab with Cl, CO and an adatom, a finer k-mesh than the energies' moved an energy of adsorption by up to 0.02 eV (1.3%), a wider cell (where the site was the same) by 0.006 eV (0.4%), and more held layers by 0.03 eV (1.7%), where the percentages are of those energies' mean size. The clean slab has no moment in rev-vdW-DF2, but r²SCAN+rVV10 has a magnetic state that is 2 meV an atom lower, which isn't used.", "method": "Plane-wave PAW DFT in our DFT code. rev-vdW-DF2 made the structures and vibrations, from starts that learned potentials proposed, and r²SCAN+rVV10, optB88-vdW and RPBE are single points on those structures. optB88-vdW is close kin to rev-vdW-DF2, so their agreement shows little. RPBE has no dispersion, so it binds large fragments too weakly, to the slab and to each other. A star marks what is adsorbed. Energies are electronic, with no zero-point energy unless they say so. PET-MAD ran with D3 dispersion. The slab is Rh72, with its lowest 36 atoms held, in a cell of 1.07 nm² by 25 Å, with a dipole correction. Its k-mesh is 2×2 shifted for structures and 3×3 for energies, which are extrapolated from a Gaussian smearing of 0.2 eV. Each energy had a search for lower electronic states. rev-vdW-DF2's also tested for a magnet, and the other methods have spin only where it found one. Each layer is the lowest that was found with every copy whole and touching the slab, and with no atom of the slab over about 1.8 Å from its site. It has to repeat with the cell, so an order that doesn't fit is missed. Copies may not come within bonding distance, of about 1.25 single bonds, except by metal, Si or B atoms, or as bare P. Nothing here tests a layer against breaking up, or against a compound of the film.", "known_errors": ["Against 9 binding energies of H, O and small molecules on Ru, Rh and Ir, derived from measurements, the mean absolute error was 0.33 eV (29% of the mean size) in rev-vdW-DF2, 0.49 (43%) in r²SCAN+rVV10, 0.33 (29%) in optB88-vdW and 0.29 (25%) in RPBE. In rev-vdW-DF2, all of them were too strong. RPBE's error is mostly that of NH₃ and two alkanes, which it binds too weakly or not at all. In rev-vdW-DF2, 7 differences between them of over 0.2 eV (0.61 on average) were 25% off, and 100% had the right sign. So rev-vdW-DF2 missed our pass mark (0.2 eV and 25%, with differences under 50% off and 85% right in sign). Trends between faces are barely tested. No measured case had a halogen, a precursor or a large ligand, or was on Mo or a compound.", "Against the 7 densest layers seen in vacuum on Ru and Rh, the mean absolute error was 0.10 of a layer (17% of the mean size) in rev-vdW-DF2, 0.14 (23%) in r²SCAN+rVV10, 0.10 (17%) in optB88-vdW and 0.08 (14%) in RPBE. Ours end where one more molecule binds by under 30 kT, partly at assumed temperatures, and Cl's and Br's were 56% and 31% too dense in rev-vdW-DF2, though slow sticking may limit the measured ones. Against 2 measured falls of binding with coverage on Ru, the mean absolute error was 0.18 eV (41% of the mean size) in rev-vdW-DF2, 0.15 (34%) in r²SCAN+rVV10, 0.18 (40%) in optB88-vdW and 0.07 (16%) in RPBE. So rev-vdW-DF2 met our pass mark (20% in the layers, and 0.2 eV and 50% in the falls). No measured case was of a large ligand, or on Mo or a compound.", "For 42 random fragments and faces, a search twice as long from another seed differed by 0.010 eV a copy on average over 216 counts (4% of their mean change with coverage), and 0.24 at worst, where no atom of the slab had moved by over 0.8 Å. Where one had, it was 0.037 eV a copy on average over 69 counts (11% of their mean change with coverage), and 0.23 at worst.", "In 54 random cases with no spin in the narrower cells, VASP's r²SCAN+rVV10 gave the changes in a copy's mean energy with coverage within 0.011 eV of this program's on average (2.4% of their mean size), and 0.05 eV at worst."], "search": "At each count the learned potential PET-MAD began 48 to 96 relaxations, of ordered and random arrangements and of changes to the lowest. Another learned potential also ranked the lowest, with short anneals. DFT relaxed up to 4 of each count, and a lower one may exist.", "reaction": "SiH4(g) + HCl(g) → SiCl* + 2.5 H2(g)", "how_to_read": "A further copy's energy is the mean for those added since the row before. Structures have z from the clean slab's highest atom. Only the last listed copy vibrates, with everything else still, and it needn't be a typical one.", "clean_face_in_rev-vdW-DF2": {"sides_Å": [[10.44, 0.0], [-2.09, 10.23]], "repeats_of_its_smallest_cell": 6, "work_function_eV": 5.15, "highest_atoms_Å": "Rh 5.91 0.85 -2.24; Rh 5.91 9.37 -2.24; Rh 3.82 2.55 -2.24; Rh 8.00 7.67 -2.24; Rh -0.35 5.96 -2.24; Rh 1.74 4.26 -2.24; Rh 0.00 8.52 -1.37; Rh 2.08 6.82 -1.37; Rh 0.00 0.00 -1.37; Rh 4.17 5.11 -1.37; Rh 6.26 3.41 -1.37; Rh 8.35 1.70 -1.37; Rh 2.43 9.36 -0.72; Rh 4.51 7.66 -0.72; Rh 2.43 0.84 -0.72; Rh 6.60 5.95 -0.72; Rh 8.69 4.25 -0.72; Rh 0.34 2.55 -0.72; Rh 4.83 1.66 0.00; Rh 6.92 -0.05 0.00; Rh 2.75 3.36 0.00; Rh 6.92 8.48 0.00; Rh -1.43 6.77 0.00; Rh 0.66 5.07 0.00"}, "layers": [{"copies": 1, "per_nm²": 0.9, "each_further_copy_eV": {"rev-vdW-DF2": -3.66, "r²SCAN+rVV10": -3.98, "optB88-vdW": -3.52, "RPBE": -2.98, "range": "1.00 eV, 28% of their mean size (0.46 eV without RPBE)", "signs": "agree"}, "in_rev-vdW-DF2": {"copies_by_their_bonds": {"Si to 5 Rh": 1}, "bonds_to_the_slab_Å": {"Si–Rh": "2.37 to 2.82"}, "mean_bader_charge_e": 0.56, "work_function_eV": 5.32, "largest_move_of_a_slab_atom_Å": 0.06, "the_last_copy's_wavenumbers_cm-1": "57 61 188 237 251 528", "structure_Å": "Si 5.00 4.00 0.53; Cl 5.59 4.71 2.40"}}, {"copies": 3, "per_nm²": 2.8, "each_further_copy_eV": {"rev-vdW-DF2": -3.65, "r²SCAN+rVV10": -3.96, "optB88-vdW": -3.51, "RPBE": -2.93, "range": "1.03 eV, 29% of their mean size (0.45 eV without RPBE)", "signs": "agree"}, "mean_of_all_copies_eV": {"rev-vdW-DF2": -3.65, "r²SCAN+rVV10": -3.96, "optB88-vdW": -3.51, "RPBE": -2.95}, "in_rev-vdW-DF2": {"copies_by_their_bonds": {"Si to 5 Rh": 3}, "bonds_to_the_slab_Å": {"Si–Rh": "2.38 to 2.75"}, "to_the_nearest_other_copy_Å": "5.39", "mean_bader_charge_e": 0.56, "work_function_eV": 5.54, "largest_move_of_a_slab_atom_Å": 0.06, "the_last_copy's_wavenumbers_cm-1": "54 59 187 238 247 530", "structure_Å": "Si 2.93 5.72 0.53; Cl 3.52 6.45 2.39; Si 7.11 2.31 0.53; Cl 7.70 3.04 2.39; Si -1.24 9.13 0.53; Cl -0.65 9.86 2.39"}}, {"copies": 4, "per_nm²": 3.7, "each_further_copy_eV": {"rev-vdW-DF2": -3.1, "r²SCAN+rVV10": -3.37, "optB88-vdW": -2.94, "RPBE": -2.23, "range": "1.14 eV, 39% of their mean size (0.43 eV without RPBE)", "signs": "agree"}, "mean_of_all_copies_eV": {"rev-vdW-DF2": -3.51, "r²SCAN+rVV10": -3.82, "optB88-vdW": -3.37, "RPBE": -2.77}, "in_rev-vdW-DF2": {"copies_by_their_bonds": {"Si to 5 Rh": 4}, "bonds_to_the_slab_Å": {"Si–Rh": "2.35 to 2.82"}, "to_the_nearest_other_copy_Å": "3.01", "mean_bader_charge_e": 0.61, "work_function_eV": 5.52, "largest_move_of_a_slab_atom_Å": 0.15, "the_last_copy's_wavenumbers_cm-1": "54 90 182 239 271 529", "structure_Å": "Si -1.37 9.22 0.56; Cl -0.93 10.16 2.36; Si 4.89 4.11 0.56; Cl 5.33 5.05 2.36; Si 0.96 7.32 0.56; Cl 1.80 7.94 2.36; Si 7.22 2.20 0.56; Cl 8.06 2.82 2.36"}}, {"copies": 6, "per_nm²": 5.6, "each_further_copy_eV": {"rev-vdW-DF2": -2.67, "r²SCAN+rVV10": -2.77, "optB88-vdW": -2.63, "RPBE": -2.03, "range": "0.74 eV, 29% of their mean size (0.14 eV without RPBE)", "signs": "agree"}, "mean_of_all_copies_eV": {"rev-vdW-DF2": -3.23, "r²SCAN+rVV10": -3.47, "optB88-vdW": -3.12, "RPBE": -2.52}, "in_rev-vdW-DF2": {"copies_by_their_bonds": {"Si to 5 Rh": 4, "Si to 3 Rh": 2}, "bonds_to_the_slab_Å": {"Si–Rh": "2.29 to 2.77"}, "to_the_nearest_other_copy_Å": "2.95 to 3.55", "mean_bader_charge_e": 0.63, "work_function_eV": 5.56, "largest_move_of_a_slab_atom_Å": 0.42, "the_last_copy_is_bonded": "Si to 3 Rh", "the_last_copy's_wavenumbers_cm-1": "51 88 197 208 258 597", "structure_Å": "Si 6.95 2.59 0.68; Cl 6.51 3.08 2.67; Si 3.00 5.77 0.60; Cl 3.26 5.65 2.67; Si 9.44 5.10 1.57; Cl 9.37 4.96 3.61; Si -1.05 9.00 0.59; Cl -0.10 9.55 2.35; Si 9.24 0.71 0.56; Cl 9.77 1.44 2.44; Si 5.13 8.54 1.54; Cl 4.97 8.48 3.58"}}, {"copies": 8, "per_nm²": 7.5, "each_further_copy_eV": {"rev-vdW-DF2": -2.64, "r²SCAN+rVV10": -2.77, "optB88-vdW": -2.58, "RPBE": -1.75, "range": "1.02 eV, 42% of their mean size (0.19 eV without RPBE)", "signs": "agree"}, "mean_of_all_copies_eV": {"rev-vdW-DF2": -3.08, "r²SCAN+rVV10": -3.29, "optB88-vdW": -2.99, "RPBE": -2.33}, "in_rev-vdW-DF2": {"copies_by_their_bonds": {"Si to 5 Rh": 4, "Si to 3 Rh": 4}, "bonds_to_the_slab_Å": {"Si–Rh": "2.25 to 2.79"}, "to_the_nearest_other_copy_Å": "2.96 to 3.46", "mean_bader_charge_e": 0.66, "work_function_eV": 5.48, "largest_move_of_a_slab_atom_Å": 0.46, "the_last_copy_is_bonded": "Si to 3 Rh", "the_last_copy's_wavenumbers_cm-1": "83 89 194 215 269 601", "structure_Å": "Si 7.38 2.24 0.71; Cl 7.89 2.08 2.74; Si 5.16 4.19 0.60; Cl 5.61 4.74 2.56; Si 2.81 5.98 0.71; Cl 2.55 6.44 2.74; Si -1.25 9.12 0.56; Cl -0.84 9.63 2.52; Si 5.39 8.40 1.61; Cl 5.54 8.16 3.63; Si 2.84 10.19 1.44; Cl 2.49 9.98 3.44; Si 1.07 3.12 1.44; Cl 0.93 2.72 3.44; Si 9.25 5.26 1.61; Cl 8.97 5.36 3.63"}}, {"copies": 10, "per_nm²": 9.4, "each_further_copy_eV": {"rev-vdW-DF2": -1.94, "r²SCAN+rVV10": -2.09, "optB88-vdW": -1.77, "RPBE": -0.85, "range": "1.24 eV, 75% of their mean size (0.32 eV without RPBE)", "signs": "agree"}, "mean_of_all_copies_eV": {"rev-vdW-DF2": -2.85, "r²SCAN+rVV10": -3.05, "optB88-vdW": -2.74, "RPBE": -2.03}, "in_rev-vdW-DF2": {"copies_by_their_bonds": {"Si to 3 Rh": 5, "Si to 5 Rh": 5}, "bonds_to_the_slab_Å": {"Si–Rh": "2.26 to 2.70"}, "to_the_nearest_other_copy_Å": "2.85 to 3.26", "contacts_of_bonding_length_between_copies": {"Si–Si": 4}, "mean_bader_charge_e": 0.67, "work_function_eV": 5.34, "largest_move_of_a_slab_atom_Å": 0.73, "the_last_copy_is_bonded": "Si to 5 Rh", "the_last_copy's_wavenumbers_cm-1": "119 163 172 262 283 478", "structure_Å": "Si 2.98 10.04 1.47; Cl 2.76 9.76 3.48; Si -0.10 3.70 1.51; Cl 0.03 3.82 3.54; Si 2.86 1.79 1.55; Cl 2.58 1.79 3.57; Si 5.36 8.27 1.55; Cl 5.42 8.00 3.57; Si 2.74 6.04 0.64; Cl 2.29 6.53 2.61; Si -0.89 9.00 0.64; Cl -0.32 8.67 2.61; Si 7.13 2.34 0.83; Cl 7.22 2.45 2.93; Si 4.99 4.22 0.65; Cl 4.93 4.64 2.71; Si 7.82 5.76 1.51; Cl 7.92 5.91 3.54; Si 9.40 0.62 0.65; Cl 9.82 0.64 2.71"}}, {"copies": 11, "per_nm²": 10.3, "mean_of_all_copies_eV": {"rev-vdW-DF2": -2.64, "r²SCAN+rVV10": -2.83, "optB88-vdW": -2.53, "RPBE": -1.79}, "in_rev-vdW-DF2": {"copies_by_their_bonds": {"Si to 4 Rh": 3, "Si to 3 Rh": 3, "Si to 5 Rh": 3, "Si to 2 Rh": 1, "Cl to 1 Rh; Si to 5 Rh": 1}, "bonds_to_the_slab_Å": {"Cl–Rh": "2.74", "Si–Rh": "2.25 to 2.66"}, "to_the_nearest_other_copy_Å": "2.24 to 3.11", "contacts_of_bonding_length_between_copies": {"Si–Si": 4, "Cl–Si": 1}, "mean_bader_charge_e": 0.7, "work_function_eV": 5.32, "largest_move_of_a_slab_atom_Å": 1.23, "the_last_copy_is_bonded": "Si to 3 Rh", "the_last_copy's_wavenumbers_cm-1": "133 154 192 267 276 588", "structure_Å": "Si 6.53 7.22 1.17; Cl 6.33 7.15 3.21; Si 8.87 2.32 1.02; Cl 8.88 2.32 3.15; Si 9.10 5.40 1.54; Cl 8.96 5.52 3.58; Si 1.06 3.71 1.75; Cl 1.21 3.83 3.80; Si 4.19 9.27 1.10; Cl 3.82 9.09 3.12; Si 5.91 1.87 2.31; Cl 5.77 1.65 4.38; Si 3.08 5.97 0.65; Cl 3.33 6.03 2.73; Si 5.20 4.09 0.43; Cl 5.95 4.08 2.62; Si 0.89 7.76 0.60; Cl 0.76 8.13 2.66; Si -1.34 9.52 0.55; Cl -2.21 9.83 2.48; Si 2.75 1.59 1.55; Cl 2.59 1.00 3.50"}}, {"copies": 12, "per_nm²": 11.2, "mean_of_all_copies_eV": {"rev-vdW-DF2": -2.49, "r²SCAN+rVV10": -2.66, "optB88-vdW": -2.37, "RPBE": -1.62}, "in_rev-vdW-DF2": {"copies_by_their_bonds": {"Si to 3 Rh": 5, "Si to 5 Rh": 4, "Si to 2 Rh": 2, "Si to 4 Rh": 1}, "bonds_to_the_slab_Å": {"Si–Rh": "2.24 to 2.54"}, "to_the_nearest_other_copy_Å": "2.21 to 3.04", "contacts_of_bonding_length_between_copies": {"Si–Si": 6, "Cl–Si": 2}, "mean_bader_charge_e": 0.69, "work_function_eV": 5.19, "largest_move_of_a_slab_atom_Å": 0.97, "the_last_copy_is_bonded": "Si to 3 Rh", "the_last_copy's_wavenumbers_cm-1": "131 172 176 252 287 545", "structure_Å": "Si -1.06 5.23 1.65; Cl -1.14 5.42 3.71; Si 8.85 2.31 0.82; Cl 8.94 2.43 3.00; Si 3.14 5.84 0.63; Cl 3.43 5.70 2.72; Si -1.25 9.42 0.44; Cl -1.62 10.14 2.63; Si 0.92 7.65 0.63; Cl 0.73 7.91 2.72; Si 5.31 4.07 0.44; Cl 6.09 3.85 2.63; Si 6.68 9.75 2.25; Cl 6.45 9.62 4.32; Si 6.13 1.67 2.25; Cl 6.05 1.42 4.32; Si 6.96 6.82 1.45; Cl 6.43 6.65 3.42; Si 3.83 8.95 1.28; Cl 3.61 8.68 3.30; Si 3.21 1.36 1.45; Cl 3.15 0.81 3.42; Si 1.17 3.41 1.65; Cl 1.36 3.37 3.71"}}, {"copies": 13, "per_nm²": 12.2, "mean_of_all_copies_eV": {"rev-vdW-DF2": -2.26, "r²SCAN+rVV10": -2.4, "optB88-vdW": -2.14, "RPBE": -1.37}, "in_rev-vdW-DF2": {"copies_by_their_bonds": {"Si to 3 Rh": 5, "Si to 5 Rh": 3, "Si to 2 Rh": 3, "Si to 4 Rh": 2}, "bonds_to_the_slab_Å": {"Si–Rh": "2.24 to 2.49"}, "to_the_nearest_other_copy_Å": "2.22 to 2.90", "contacts_of_bonding_length_between_copies": {"Si–Si": 6, "Cl–Si": 4}, "mean_bader_charge_e": 0.7, "work_function_eV": 5.14, "largest_move_of_a_slab_atom_Å": 1.01, "the_last_copy_is_bonded": "Si to 2 Rh", "the_last_copy's_wavenumbers_cm-1": "156 193 201 242 320 479", "structure_Å": "Si 3.66 9.08 1.33; Cl 3.30 8.84 3.34; Si 0.86 7.71 0.43; Cl 0.54 8.28 2.65; Si 5.29 4.09 0.43; Cl 5.92 3.89 2.65; Si 3.09 5.92 0.61; Cl 3.05 5.86 2.74; Si 8.81 7.97 2.30; Cl 8.67 7.83 4.41; Si 8.68 2.36 0.71; Cl 8.69 2.24 3.19; Si 6.62 10.25 2.65; Cl 6.15 9.66 4.58; Si 9.20 5.13 1.48; Cl 8.83 5.03 3.50; Si 6.08 7.10 1.33; Cl 5.91 6.71 3.34; Si 1.20 3.60 1.72; Cl 1.15 3.54 3.78; Si 0.57 0.46 0.70; Cl 0.46 0.44 3.18; Si 3.18 1.52 1.48; Cl 3.16 1.13 3.49; Si 6.05 1.70 2.30; Cl 5.94 1.54 4.41"}}, {"copies": 14, "per_nm²": 13.1, "mean_of_all_copies_eV": {"rev-vdW-DF2": -1.93, "r²SCAN+rVV10": -2.05, "optB88-vdW": -1.83, "RPBE": -1.05}, "in_rev-vdW-DF2": {"copies_by_their_bonds": {"Si to 3 Rh": 4, "Si to 2 Rh": 4, "Si to 5 Rh": 2, "Si to 4 Rh": 2, "Cl to 1 Rh; Si to 2 Rh": 1, "Si to 1 Rh": 1}, "bonds_to_the_slab_Å": {"Cl–Rh": "2.67", "Si–Rh": "2.23 to 2.65"}, "to_the_nearest_other_copy_Å": "2.13 to 2.81", "contacts_of_bonding_length_between_copies": {"Si–Si": 12, "Cl–Si": 4}, "mean_bader_charge_e": 0.64, "work_function_eV": 5.29, "largest_move_of_a_slab_atom_Å": 1.2, "the_last_copy_is_bonded": "Si to 2 Rh", "the_last_copy's_wavenumbers_cm-1": "153 182 185 308 319 529", "structure_Å": "Si 3.28 8.16 1.20; Cl 3.64 9.62 2.70; Si 0.80 7.64 0.39; Cl 0.44 8.56 2.90; Si 5.10 4.15 0.41; Cl 4.27 4.78 2.72; Si 8.74 2.35 0.69; Cl 9.36 3.19 3.03; Si 7.42 4.60 1.38; Cl 7.26 5.18 3.42; Si 2.65 6.19 2.34; Cl 2.58 6.72 4.37; Si 8.87 8.00 2.48; Cl 8.30 8.02 4.49; Si 6.83 10.16 2.65; Cl 6.07 10.28 4.59; Si -0.47 5.30 2.51; Cl -0.28 5.67 4.53; Si 5.91 7.41 1.29; Cl 5.47 7.42 3.31; Si 0.63 0.51 0.63; Cl 0.38 0.72 3.33; Si 3.37 1.33 1.41; Cl 3.39 1.07 3.44; Si 1.42 3.30 1.90; Cl 1.77 3.42 3.98; Si 6.44 2.40 1.88; Cl 6.12 2.39 3.92"}}], "denser_layers": "The search stopped once further copies bound over 3.5 eV more weakly than a lone one on PET-MAD. Beyond 12 in the cell further copies bind over 3.5 eV more weakly than a lone one in rev-vdW-DF2, so those rows are forced packings. A real layer may saturate well before that, or take up more by rebuilding the face further.", "lower_structures": ["In rev-vdW-DF2, with 11 in the cell, a start in which a copy broke up ended 1.36 eV a cell lower, so that layer is at best metastable.", "In rev-vdW-DF2, with 14 in the cell, a start in which a copy broke up ended 0.42 eV a cell lower, so that layer is at best metastable."], "whether_the_methods_agree_on_further_copies": {"margin_eV": 0.05, "on_each_member's_sign": {"agree": 6, "disagree": 0}, "on_each_pair's_order": {"agree": 13, "disagree": 0, "too_close_to_tell": 2}}, "doubts": ["Some of these results are doubtful; see the notes after them."], "notes_on_the_results": {"doubts": ["With 11, 12, 13, 14 in the cell, atoms of the slab move by up to 1.2 Å, which the listed structures don't show. So those energies include a lifting of atoms or a rebuilding of the face, which wasn't searched for itself. They can lie several eV a cell above the lowest, so no further copy's energy is listed between such a row and the next."]}, "run_times": ["a search for a fragment's layers with the learned potential PET-MAD (100 atoms): 4,715 s on 16 vCPUs (AMD EPYC).", "anneals by molecular dynamics, and relaxations with a learned potential, and not DFT, 10 runs (74 to 100 atoms): 35 to 101 s each on one shared H100.", "relaxations with a learned potential, and not DFT, 10 runs (74 to 100 atoms): 1 s each on one shared H100.", "rev-vdW-DF2 relaxation of a slab in our DFT code, 37 runs (72 to 100 atoms): 34 to 624 s each on 16 vCPUs (AMD EPYC, Intel Xeon).", "rev-vdW-DF2 single point on a slab in our DFT code, with a search for lower electronic states, 12 runs (72 to 100 atoms): 25 to 656 s each on 16 vCPUs (AMD EPYC).", "r²SCAN+rVV10 single point on a slab in our DFT code, with a search for lower electronic states, 11 runs (72 to 100 atoms): 122 to 277 s each on 16 vCPUs (AMD EPYC).", "optB88-vdW single point on a slab in our DFT code, with a search for lower electronic states, 11 runs (72 to 100 atoms): 37 to 72 s each on 16 vCPUs (AMD EPYC).", "RPBE single point on a slab in our DFT code, with a search for lower electronic states, 11 runs (72 to 100 atoms): 29 to 67 s each on 16 vCPUs (AMD EPYC).", "rev-vdW-DF2 force constants of an adsorbate by finite differences in our DFT code, 10 runs (74 to 100 atoms): 197 to 483 s each on 16 vCPUs (AMD EPYC, Intel Xeon)."]}